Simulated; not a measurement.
{"formula": "TaMn4Rh", "space_group": "F-43m", "property": "altermagnetism and spin splitting", "method": {"name": "r²SCAN", "program": "dft", "known_error": "Its classing of a given order agreed with a second analysis for all 137 antiferromagnets in our tests, so it is as sure as the calculated order and structure."}, "notes": ["The values leave out spin–orbit coupling.", "The remaining notes are on the crystal's structure and ground state.", "r²SCAN can give a metal moments that are too large, or that the real one lacks, and can choose the wrong order."], "caution": "Some of these results are doubtful; see the notes after them.", "values": {"is_altermagnet": false, "largest_spin_moment_within_a_sphere_μB": 2.94, "best_other_order_less_best_altermagnet_meV_per_magnetic_atom": -2.2}, "structure": {"cell": {"a": 6.915}, "sites": [["Ta", "4a", 0, 0, 0], ["Mn", "16e", 0.6235, 0.6235, 0.6235], ["Rh", "4c", 0.25, 0.25, 0.25]], "relaxed_in": "r²SCAN", "starting_structure": "a calculated one from the Alexandria database"}, "ground_state": {"method": "r²SCAN", "program": "dft", "energy_above_hull_meV_per_atom": 208, "magnetic_order": "antiferromagnetic"}, "notes_on_the_results": {"notes": ["In the calculated order, spins are opposed in 2/3 of the Mn–Mn pairs at 2.42 Å and in none at 2.47 Å. The real crystal's pattern can be another.", "It isn't an altermagnet, since a translation takes one spin's atoms to the other's, which makes the two spins' bands the same at every k-point. Of the orders that were searched, the best altermagnet lies within 4 meV per Mn of it, which is too close to rank. That compares the best order of each sort on the structure and k-points of the search's rougher runs, and so leaves out what each gains by relaxing.", "The remaining notes are on the crystal's structure and ground state.", "In its magnetic order, a distortion strains the crystal by up to 1.4% and shifts atoms by up to 0.05 Å, which is averaged out in the structure that is given."]}}